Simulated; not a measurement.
{"formula": "CsH2PO4", "space_group": "P2_1/m", "property": "sound speeds, the Debye temperature, and rough estimates of the thermal conductivity", "method": {"name": "Christoffel's equation for sound, starting from the crystal as relaxed in LDA", "program": "dft", "run_in": "LDA", "by_quantity": ["Debye temperature, longitudinal speed of sound, transverse speed of sound: LDA, from the elastic constants"], "in_general": "The elastic constants, from strained cells in the ground state's own method, give the speeds and the Debye temperature. Cahill's model gives the conductivity of a glass, and Slack's formula a rough one for the crystal, with no scattering calculated and the anharmonicity guessed from Poisson's ratio. In our test on 51 measured crystals, with r²SCAN's elastic constants, Slack's was typically off by a factor of 2.6, either way. The ground state's own program gives the stresses. Our own scripts fit the elastic constants to them, and apply the published formulas.", "caveats": ["In the real crystal, the H of each of the shortest hydrogen bonds lies in one of two places at random. Here it lies midway between them."]}, "caution": "Some of these results are doubtful; see the notes after them.", "structure": {"cell": {"a": 4.823, "b": 6.064, "c": 7.887, "beta": 110.99}, "sites": [["Cs", "2e", 0.4615, 0.25, 0.7367], ["H", "2a", 0, 0, 0], ["H", "2e", 0.6649, 0.25, 0.3554], ["P", "2e", 0.0332, 0.25, 0.2396], ["O", "2e", 0.3658, 0.25, 0.3351], ["O", "2e", 0.8971, 0.25, 0.3916], ["O", "4f", 0.0802, 0.5415, 0.8765]], "relaxed_in": "LDA", "starting_structure": "a calculated one from the Materials Project"}, "values": {"longitudinal_sound_speed_of_a_polycrystal_in_km/s": 3.74, "shear_sound_speed_of_a_polycrystal_in_km/s": 1.94, "Debye_mean_of_the_sound_speeds_in_km/s": 1.99, "highest_sound_speed_in_any_direction_in_km/s": 6.28, "lowest_sound_speed_in_any_direction_in_km/s": 1.23, "acoustic_impedance_of_a_polycrystal_in_MRayl": 13.3, "Debye_temperature_from_the_elastic_constants_in_K": 249, "least_lattice_thermal_conductivity_at_300_K_by_Cahill's_model_in_W/(m_K)": 0.7, "lattice_thermal_conductivity_at_300_K_by_Slack's_formula_in_W/(m_K)": 0.5}, "notes_on_the_results": {"notes": ["Sound, from the elastic constants by the DFT code's LDA: in a polycrystal 3.74 km/s lengthwise and 1.94 in shear, from a bulk modulus of 31.8 GPa, a shear modulus of 13.3 GPa and a density of 3.55 g/cm³. Its acoustic impedance is 13.3 MRayl.", "The three waves' speeds in km/s are 6.27, 1.66 and 1.27 along a; 3.38, 1.83 and 1.52 along b; 3.22, 2.30 and 1.80 along c. Over all directions they range from 1.23 to 6.28.", "Debye temperature: 249 K, from a mean speed of 1.99 km/s, which is over the single crystal's directions and weights the slowest waves most.", "Cahill's model gives 0.70 W/(m K) at 300 K for the conductivity that its lattice would have as a glass, which is roughly the least that it could have.", "Slack's formula gives 0.48 W/(m K) at 300 K, for 16 atoms in the primitive cell and a Grüneisen parameter of 1.88, which is only guessed from Poisson's ratio, 0.32. No scattering of phonons was calculated. That is under the value for a glass, so one of the two estimates has failed here."]}, "run_times": {"this_calculation": ["LDA relaxation in a fixed cell for the elastic constants, 9 runs (16 atoms, 90 k-points): from 7 s (7 steps) to 22 s (6 steps) on 16 vCPUs, summing to 1.9 min."]}}